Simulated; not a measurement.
{"formula": "Na4Sc3VO8", "space_group": "R-3m", "property": "electric field gradients and quadrupole couplings", "method": {"name": "r²SCAN+U (U = 1 eV on V)", "program": "dft", "known_error": "In our tests on 74 crystals, none a known magnet or with a U, 83 quadrupole couplings lay typically 10% from the measured ones, but small ones can be far off, and in four salts with nearly degenerate d orbitals Fe's Mössbauer splittings were mostly 1.6 to 3 times too large."}, "notes": ["The gradients are for atoms at rest. Vzz is the tensor's principal value of largest size. A coupling is the size of eQVzz/h, for the isotope's tabulated quadrupole moment Q (Stone, IAEA, INDC(NDS)-0833, 2021). A site's number counts its element's sites in the structure's order.", "The gradients are those of the magnetic state, whose order, uneven filling of the orbitals or slight distortion can give a site a gradient or an asymmetry that the structure's symmetry forbids. Where it makes a site's atoms differ, the largest is given. An NQR line leaves out the hyperfine field of that order, which would split it.", "The remaining notes are on the crystal's structure and ground state.", "In our tests on oxides, the gap in r²SCAN with a U missed measured ones by 0.5 eV on average, and was about as often too wide as too narrow.", "r²SCAN+U can choose the wrong magnetic order, or give one to a crystal that really has none."], "caution": "The crystal's structure or ground state is in some doubt; see the notes after the results.", "values": {"sites": {"Na1": {"Vzz_1e21_V_per_m2": -0.69, "asymmetry": 0.0, "Vzz_axis": "along c", "isotope": "23Na", "quadrupole_coupling_size_MHz": 1.74, "highest_NQR_line_MHz": 0.871}, "Na2": {"Vzz_1e21_V_per_m2": -0.99, "asymmetry": 0.08, "Vzz_axis": "at 46° to its shortest bond (to O)", "isotope": "23Na", "quadrupole_coupling_size_MHz": 2.48, "highest_NQR_line_MHz": 1.24}, "Sc": {"Vzz_1e21_V_per_m2": 2.61, "asymmetry": 0.02, "isotope": "45Sc", "quadrupole_coupling_size_MHz": 13.9, "highest_NQR_line_MHz": 2.98}, "V": {"Vzz_1e21_V_per_m2": 8.08, "asymmetry": 0.02, "isotope": "51V", "quadrupole_coupling_size_MHz": 10.2, "highest_NQR_line_MHz": 2.18}, "O1": {"Vzz_1e21_V_per_m2": 0.57, "asymmetry": 0.0, "isotope": "17O", "quadrupole_coupling_size_MHz": 0.35, "highest_NQR_line_MHz": 0.105}, "O2": {"Vzz_1e21_V_per_m2": 2.76, "asymmetry": 0.49, "isotope": "17O", "quadrupole_coupling_size_MHz": 1.71, "highest_NQR_line_MHz": 0.491}}}, "structure": {"cell": {"a": 6.242, "c": 16.151}, "sites": [["Na", "3a", 0, 0, 0], ["Na", "9e", 0.5, 0, 0], ["Sc", "9d", 0.5, 0, 0.5], ["V", "3b", 0, 0, 0.5], ["O", "6c", 0, 0, 0.2348], ["O", "18h", 0.1634, 0.8366, 0.568]], "relaxed_in": "r²SCAN+U (U = 1 eV on V)", "starting_structure": "a calculated one from the Alexandria database"}, "ground_state": {"method": "r²SCAN+U", "program": "dft", "energy_above_hull_meV_per_atom": 12, "magnetic_order": "antiferromagnetic"}, "notes_on_the_results": {"notes": ["The remaining notes are on the crystal's structure and ground state.", "The electrons with a U may settle in several states, and this is the lowest that a search found in this cell."]}, "run_times": {"this_property": ["r²SCAN+U single point with electric field gradients (32 atoms, 108 k-points, spin-polarised): 40 s on 16 vCPUs (Intel Xeon)."]}}